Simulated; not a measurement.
{"material": "amorphous SiSnO₄ on GaN", "family": "amorphous insulators on GaN and silicon carbide", "design": {"channel": "GaN", "host": "Sn", "guest": "Si", "share": 0.5, "nitrogen": 0}, "what": "one periodic stack of amorphous SiSnO₄ and GaN(0001), with two interfaces", "formula": "Ga120Sn20H18N120O89Si20", "method": "Quenched from the melt with the learned potential PET-MAD, and partly relaxed in r²SCAN with the channel's inner planes held. The barriers use this stack's line-up, HSE06 edges for the channel, and dielectric-dependent PBE0 edges for the vibrating glass. The channel is two mirrored halves, whose backs are capped with hydrogen and face each other across a gap.", "check_against_measurements": {"summary": "Barriers for holes were compared with 18 photoemission values from three groups, mostly of simple oxides on GaN. A change of insulator within one group's values was 0.63 eV off, against 1.03 eV for predicting no change, but among the metal oxides alone it was hardly better than predicting no change. Barriers for electrons failed the same check (1.6 eV off, no better than no change), and oxynitrides, the interface's own dipole and the other properties are unchecked.", "properties": {"barrier for holes": {"bar": "missed, with an error in a change of 0.63 eV, where 0.5 was allowed and predicting no change gives 1.03", "least_change_taken_as_resolved": "0.65 eV"}}, "failed": {"barrier for electrons": "an error in a change of 1.63 eV, against a bar of 0.50 and 1.60 for predicting no change"}}, "caveats": ["The hybrid's gaps of these glasses can miss those of real films by about 2 eV either way. Silica's is 9.9 eV against a measured 8.9 (Afanas'ev and Stesmans, 2000), and MgO's barriers on GaN are 2.3 eV for holes and 0.1 for electrons, against a measured 1.2 and 2.8 (Supardan and colleagues, 2019)."], "caution": "Some of these results are doubtful; see the notes after them.", "against_photoemission": "This very pair wasn't compared. In the check's SiO₂ on GaN, the barrier for holes is within 0.1 eV of the median of 2 series of measurements (whose values span 1.2 eV). This design may miss by another amount.", "quench_ps": 13.8, "barriers_ev": {"electrons": 0.725, "holes": 1.679}, "r2scan_gap_at_one_k_point_ev": 1.54, "largest_force_left_ev_angstrom": 0.231, "structure_from_learned_potential": {"lattice_angstrom": [[9.567, 5.524, 0.0], [-9.567, 5.524, 0.0], [0.0, 0.0, 48.897]], "sites_fractional": [["Ga", 0.9965, 0.499, 0.5735], ["Ga", 0.166, 0.8305, 0.5715], ["Ga", 0.9907, 0.9951, 0.5712], ["Ga", 0.1639, 0.3289, 0.5746], ["Ga", 0.321, 0.6478, 0.5782], ["Ga", 0.3292, 0.1661, 0.5751], ["Ga", 0.5055, 0.5022, 0.5759], ["Ga", 0.6661, 0.8364, 0.5732], ["Ga", 0.4993, 0.9965, 0.5676], ["Ga", 0.6653, 0.3304, 0.575], ["Ga", 0.8325, 0.6621, 0.5742], ["Ga", 0.8356, 0.1665, 0.5723], ["N", 0.1666, 0.6634, 0.5613], ["N", 0.3331, 0.0004, 0.5606], ["N", 0.162, 0.161, 0.5607], ["N", 0.3365, 0.4956, 0.5617], ["N", 0.489, 0.8223, 0.5625], ["N", 0.4975, 0.3306, 0.5622], ["N", 0.6701, 0.6704, 0.5611], ["N", 0.8309, 0.0001, 0.5583], ["N", 0.665, 0.1633, 0.5599], ["N", 0.8298, 0.497, 0.5601], ["N", 0.9974, 0.8293, 0.5602], ["N", 0.0036, 0.338, 0.5599], ["Ga", 0.1672, 0.6652, 0.5211], ["Ga", 0.3323, 0.0008, 0.52], ["Ga", 0.1663, 0.1667, 0.5209], ["Ga", 0.3342, 0.4996, 0.5218], ["Ga", 0.4979, 0.8293, 0.5209], ["Ga", 0.4999, 0.3336, 0.5217], ["Ga", 0.6672, 0.6667, 0.5212], ["Ga", 0.8331, 0.0003, 0.5196], ["Ga", 0.6682, 0.1682, 0.52], ["Ga", 0.8331, 0.4998, 0.5207], ["Ga", 0.9986, 0.8321, 0.5203], ["Ga", 0.0015, 0.3346, 0.5206], ["N", 0.0, 0.5, 0.5076], ["N", 0.1667, 0.8333, 0.5076], ["N", 0.0, 0.0, 0.5076], ["N", 0.1667, 0.3333, 0.5076], ["N", 0.3333, 0.6667, 0.5076], ["N", 0.3333, 0.1667, 0.5076], ["N", 0.5, 0.5, 0.5076], ["N", 0.6667, 0.8333, 0.5076], ["N", 0.5, 0.0, 0.5076], ["N", 0.6667, 0.3333, 0.5076], ["N", 0.8333, 0.6667, 0.5076], ["N", 0.8333, 0.1667, 0.5076], ["Ga", 0.0, 0.5, 0.4676], ["Ga", 0.1667, 0.8333, 0.4676], ["Ga", 0.0, 0.0, 0.4676], ["Ga", 0.1667, 0.3333, 0.4676], ["Ga", 0.3333, 0.6667, 0.4676], ["Ga", 0.3333, 0.1667, 0.4676], ["Ga", 0.5, 0.5, 0.4676], ["Ga", 0.6667, 0.8333, 0.4676], ["Ga", 0.5, 0.0, 0.4676], ["Ga", 0.6667, 0.3333, 0.4676], ["Ga", 0.8333, 0.6667, 0.4676], ["Ga", 0.8333, 0.1667, 0.4676], ["N", 0.1667, 0.6667, 0.4545], ["N", 0.3333, 1.0, 0.4545], ["N", 0.1667, 0.1667, 0.4545], ["N", 0.3333, 0.5, 0.4545], ["N", 0.5, 0.8333, 0.4545], ["N", 0.5, 0.3333, 0.4545], ["N", 0.6667, 0.6667, 0.4545], ["N", 0.8333, 1.0, 0.4545], ["N", 0.6667, 0.1667, 0.4545], ["N", 0.8333, 0.5, 0.4545], ["N", 0.0, 0.8333, 0.4545], ["N", 1.0, 0.3333, 0.4545], ["Ga", 0.1667, 0.6667, 0.4145], ["Ga", 0.3333, 1.0, 0.4145], ["Ga", 0.1667, 0.1667, 0.4145], ["Ga", 0.3333, 0.5, 0.4145], ["Ga", 0.5, 0.8333, 0.4145], ["Ga", 0.5, 0.3333, 0.4145], ["Ga", 0.6667, 0.6667, 0.4145], ["Ga", 0.8333, 1.0, 0.4145], ["Ga", 0.6667, 0.1667, 0.4145], ["Ga", 0.8333, 0.5, 0.4145], ["Ga", 0.0, 0.8333, 0.4145], ["Ga", 1.0, 0.3333, 0.4145], ["N", 0.0, 0.5, 0.4014], ["N", 0.1667, 0.8333, 0.4014], ["N", 0.0, 0.0, 0.4014], ["N", 0.1667, 0.3333, 0.4014], ["N", 0.3333, 0.6667, 0.4014], ["N", 0.3333, 0.1667, 0.4014], ["N", 0.5, 0.5, 0.4014], ["N", 0.6667, 0.8333, 0.4014], ["N", 0.5, 0.0, 0.4014], ["N", 0.6667, 0.3333, 0.4014], ["N", 0.8333, 0.6667, 0.4014], ["N", 0.8333, 0.1667, 0.4014], ["Ga", 0.0, 0.5, 0.3613], ["Ga", 0.1667, 0.8333, 0.3613], ["Ga", 0.0, 0.0, 0.3613], ["Ga", 0.1667, 0.3333, 0.3613], ["Ga", 0.3333, 0.6667, 0.3613], ["Ga", 0.3333, 0.1667, 0.3613], ["Ga", 0.5, 0.5, 0.3613], ["Ga", 0.6667, 0.8333, 0.3613], ["Ga", 0.5, 0.0, 0.3613], ["Ga", 0.6667, 0.3333, 0.3613], ["Ga", 0.8333, 0.6667, 0.3613], ["Ga", 0.8333, 0.1667, 0.3613], ["N", 0.1667, 0.6667, 0.3483], ["N", 0.3333, 1.0, 0.3483], ["N", 0.1667, 0.1667, 0.3483], ["N", 0.3333, 0.5, 0.3483], ["N", 0.5, 0.8333, 0.3483], ["N", 0.5, 0.3333, 0.3483], ["N", 0.6667, 0.6667, 0.3483], ["N", 0.8333, 1.0, 0.3483], ["N", 0.6667, 0.1667, 0.3483], ["N", 0.8333, 0.5, 0.3483], ["N", 0.0, 0.8333, 0.3483], ["N", 1.0, 0.3333, 0.3483], ["H", 0.3333, 1.0, 0.3274], ["H", 0.1667, 0.1667, 0.3274], ["H", 0.3333, 0.5, 0.3274], ["H", 0.5, 0.8333, 0.3274], ["H", 0.6667, 0.6667, 0.3274], ["H", 0.6667, 0.1667, 0.3274], ["H", 0.8333, 0.5, 0.3274], ["H", 0.0, 0.8333, 0.3274], ["H", 1.0, 0.3333, 0.3274], ["Ga", 0.0002, 0.5047, 0.0045], ["Ga", 0.1663, 0.836, 0.0002], ["Ga", 0.0004, 0.0016, 0.0001], ["Ga", 0.1668, 0.3357, 0.0013], ["Ga", 0.3331, 0.6716, 0.9971], ["Ga", 0.3359, 0.1705, 0.9943], ["Ga", 0.4977, 0.5006, 0.9977], ["Ga", 0.6681, 0.8371, 0.9994], ["Ga", 0.4977, 0.0029, 0.0015], ["Ga", 0.6693, 0.3374, 0.9981], ["Ga", 0.8334, 0.6686, 0.9997], ["Ga", 0.8318, 0.1659, 0.0042], ["N", 0.1714, 0.6708, 0.0138], ["N", 0.3293, 0.0047, 0.0127], ["N", 0.1701, 0.1695, 0.0118], ["N", 0.3331, 0.5056, 0.0123], ["N", 0.4987, 0.8341, 0.0121], ["N", 0.5003, 0.3342, 0.0111], ["N", 0.6654, 0.668, 0.0117], ["N", 0.8335, 0.0002, 0.0149], ["N", 0.6661, 0.1702, 0.0135], ["N", 0.8307, 0.5013, 0.0143], ["N", 0.9994, 0.8359, 0.0135], ["N", 0.9998, 0.3355, 0.0143], ["Ga", 0.1692, 0.6684, 0.0533], ["Ga", 0.3319, 0.0015, 0.0524], ["Ga", 0.1682, 0.1665, 0.0521], ["Ga", 0.3342, 0.5018, 0.0523], ["Ga", 0.4996, 0.8328, 0.0524], ["Ga", 0.4994, 0.3327, 0.0514], ["Ga", 0.6664, 0.6665, 0.0521], ["Ga", 0.8335, 0.9989, 0.0538], ["Ga", 0.6661, 0.1679, 0.0533], ["Ga", 0.8315, 0.4998, 0.0535], ["Ga", 0.9998, 0.8335, 0.0529], ["Ga", 0.0007, 0.3336, 0.054], ["N", 0.0, 0.5, 0.0662], ["N", 0.1667, 0.8333, 0.0662], ["N", 0.0, 0.0, 0.0662], ["N", 0.1667, 0.3333, 0.0662], ["N", 0.3333, 0.6667, 0.0662], ["N", 0.3333, 0.1667, 0.0662], ["N", 0.5, 0.5, 0.0662], ["N", 0.6667, 0.8333, 0.0662], ["N", 0.5, 0.0, 0.0662], ["N", 0.6667, 0.3333, 0.0662], ["N", 0.8333, 0.6667, 0.0662], ["N", 0.8333, 0.1667, 0.0662], ["Ga", 0.0, 0.5, 0.1062], ["Ga", 0.1667, 0.8333, 0.1062], ["Ga", 0.0, 0.0, 0.1062], ["Ga", 0.1667, 0.3333, 0.1062], ["Ga", 0.3333, 0.6667, 0.1062], ["Ga", 0.3333, 0.1667, 0.1062], ["Ga", 0.5, 0.5, 0.1062], ["Ga", 0.6667, 0.8333, 0.1062], ["Ga", 0.5, 0.0, 0.1062], ["Ga", 0.6667, 0.3333, 0.1062], ["Ga", 0.8333, 0.6667, 0.1062], ["Ga", 0.8333, 0.1667, 0.1062], ["N", 0.1667, 0.6667, 0.1193], ["N", 0.3333, 1.0, 0.1193], ["N", 0.1667, 0.1667, 0.1193], ["N", 0.3333, 0.5, 0.1193], ["N", 0.5, 0.8333, 0.1193], ["N", 0.5, 0.3333, 0.1193], ["N", 0.6667, 0.6667, 0.1193], ["N", 0.8333, 1.0, 0.1193], ["N", 0.6667, 0.1667, 0.1193], ["N", 0.8333, 0.5, 0.1193], ["N", 0.0, 0.8333, 0.1193], ["N", 1.0, 0.3333, 0.1193], ["Ga", 0.1667, 0.6667, 0.1593], ["Ga", 0.3333, 1.0, 0.1593], ["Ga", 0.1667, 0.1667, 0.1593], ["Ga", 0.3333, 0.5, 0.1593], ["Ga", 0.5, 0.8333, 0.1593], ["Ga", 0.5, 0.3333, 0.1593], ["Ga", 0.6667, 0.6667, 0.1593], ["Ga", 0.8333, 1.0, 0.1593], ["Ga", 0.6667, 0.1667, 0.1593], ["Ga", 0.8333, 0.5, 0.1593], ["Ga", 0.0, 0.8333, 0.1593], ["Ga", 1.0, 0.3333, 0.1593], ["N", 0.0, 0.5, 0.1724], ["N", 0.1667, 0.8333, 0.1724], ["N", 0.0, 0.0, 0.1724], ["N", 0.1667, 0.3333, 0.1724], ["N", 0.3333, 0.6667, 0.1724], ["N", 0.3333, 0.1667, 0.1724], ["N", 0.5, 0.5, 0.1724], ["N", 0.6667, 0.8333, 0.1724], ["N", 0.5, 0.0, 0.1724], ["N", 0.6667, 0.3333, 0.1724], ["N", 0.8333, 0.6667, 0.1724], ["N", 0.8333, 0.1667, 0.1724], ["Ga", 0.0, 0.5, 0.2125], ["Ga", 0.1667, 0.8333, 0.2125], ["Ga", 0.0, 0.0, 0.2125], ["Ga", 0.1667, 0.3333, 0.2125], ["Ga", 0.3333, 0.6667, 0.2125], ["Ga", 0.3333, 0.1667, 0.2125], ["Ga", 0.5, 0.5, 0.2125], ["Ga", 0.6667, 0.8333, 0.2125], ["Ga", 0.5, 0.0, 0.2125], ["Ga", 0.6667, 0.3333, 0.2125], ["Ga", 0.8333, 0.6667, 0.2125], ["Ga", 0.8333, 0.1667, 0.2125], ["N", 0.1667, 0.6667, 0.2255], ["N", 0.3333, 1.0, 0.2255], ["N", 0.1667, 0.1667, 0.2255], ["N", 0.3333, 0.5, 0.2255], ["N", 0.5, 0.8333, 0.2255], ["N", 0.5, 0.3333, 0.2255], ["N", 0.6667, 0.6667, 0.2255], ["N", 0.8333, 1.0, 0.2255], ["N", 0.6667, 0.1667, 0.2255], ["N", 0.8333, 0.5, 0.2255], ["N", 0.0, 0.8333, 0.2255], ["N", 1.0, 0.3333, 0.2255], ["H", 0.3333, 1.0, 0.2464], ["H", 0.1667, 0.1667, 0.2464], ["H", 0.3333, 0.5, 0.2464], ["H", 0.5, 0.8333, 0.2464], ["H", 0.6667, 0.6667, 0.2464], ["H", 0.6667, 0.1667, 0.2464], ["H", 0.8333, 0.5, 0.2464], ["H", 0.0, 0.8333, 0.2464], ["H", 1.0, 0.3333, 0.2464], ["Sn", 0.2726, 0.1541, 0.7624], ["O", 0.2239, 0.3207, 0.8372], ["O", 0.9486, 0.9076, 0.7219], ["Si", 0.9998, 0.6601, 0.9536], ["O", 0.0466, 0.8538, 0.656], ["O", 0.307, 0.1411, 0.6126], ["O", 0.1738, 0.4854, 0.7006], ["O", 0.9679, 0.1981, 0.7038], ["O", 0.497, 0.9025, 0.9229], ["Sn", 0.6592, 0.6465, 0.7899], ["O", 0.5735, 0.1765, 0.921], ["O", 0.3436, 0.3321, 0.782], ["Sn", 0.761, 0.7312, 0.8565], ["Sn", 0.2488, 0.4154, 0.8013], ["Sn", 0.3934, 0.7391, 0.8159], ["Sn", 0.9999, 0.0957, 0.7332], ["O", 0.0201, 0.9872, 0.8286], ["O", 0.0545, 0.3979, 0.6497], ["O", 0.0806, 0.3717, 0.7772], ["Si", 0.0991, 0.5874, 0.9045], ["Si", 0.5588, 0.6072, 0.7338], ["O", 0.6925, 0.4382, 0.9085], ["Sn", 0.2941, 0.3963, 0.6992], ["O", 0.5117, 0.8371, 0.8471], ["O", 0.38, 0.8837, 0.7958], ["O", 0.177, 0.7899, 0.8497], ["O", 0.9778, 0.5107, 0.6119], ["O", 0.1299, 0.4735, 0.9185], ["O", 0.1577, 0.8361, 0.6092], ["O", 0.6999, 0.3521, 0.9613], ["O", 0.2098, 0.2212, 0.7259], ["O", 0.8038, 0.8734, 0.8833], ["O", 0.3043, 0.4445, 0.6578], ["Si", 0.3858, 0.7393, 0.9266], ["O", 0.0004, 0.5147, 0.966], ["O", 0.9345, 0.6466, 0.7197], ["O", 0.7008, 0.3806, 0.855], ["O", 0.477, 0.0275, 0.966], ["O", 0.2699, 0.5853, 0.6139], ["Si", 0.8094, 0.9151, 0.6289], ["O", 0.6337, 0.0779, 0.7804], ["O", 0.8447, 0.3282, 0.9198], ["O", 0.3931, 0.5212, 0.7301], ["O", 0.6936, 0.8856, 0.963], ["O", 0.1414, 0.7943, 0.9637], ["O", 0.7012, 0.5234, 0.8127], ["O", 0.8362, 0.6421, 0.6136], ["Si", 0.7725, 0.4418, 0.8255], ["O", 0.7887, 0.3297, 0.8043], ["Sn", 0.1181, 0.1411, 0.8545], ["Si", 0.831, 0.0285, 0.8887], ["O", 0.679, 0.5129, 0.6583], ["Si", 0.6124, 0.4125, 0.8792], ["O", 0.8616, 0.6589, 0.9632], ["O", 0.854, 0.1218, 0.8109], ["O", 0.7301, 0.7975, 0.8205], ["O", 0.87, 0.3998, 0.7428], ["O", 0.2462, 0.3071, 0.9121], ["Sn", 0.992, 0.4842, 0.7752], ["O", 0.1745, 0.3157, 0.6113], ["O", 0.6098, 0.5522, 0.8691], ["O", 0.5591, 0.5382, 0.6116], ["Sn", 0.8058, 0.1052, 0.6804], ["Sn", 0.836, 0.317, 0.6294], ["O", 0.1549, 0.3602, 0.9635], ["O", 0.9432, 0.5514, 0.8267], ["Si", 0.0779, 0.4975, 0.678], ["O", 0.2124, 0.5698, 0.8151], ["O", 0.2563, 0.7338, 0.905], ["O", 0.6284, 0.108, 0.8325], ["Si", 0.6903, 0.6053, 0.632], ["Sn", 0.9843, 0.3442, 0.9455], ["Si", 0.7045, 0.3298, 0.9293], ["Sn", 0.3292, 0.1891, 0.9163], ["O", 0.9221, 0.4458, 0.689], ["O", 0.4823, 0.5061, 0.9611], ["O", 0.4566, 0.2836, 0.884], ["O", 0.6919, 0.9031, 0.6079], ["O", 0.4511, 0.0178, 0.8705], ["O", 0.7402, 0.762, 0.6426], ["O", 0.1914, 0.9529, 0.7529], ["Sn", 0.9975, 0.7967, 0.7475], ["O", 0.0038, 0.6361, 0.921], ["O", 0.6541, 0.9554, 0.7001], ["O", 0.6003, 0.7549, 0.7494], ["O", 0.1922, 0.0539, 0.8825], ["O", 0.3332, 0.6774, 0.9576], ["O", 0.859, 0.802, 0.777], ["Si", 0.4611, 0.009, 0.7738], ["O", 0.6981, 0.0398, 0.8786], ["O", 0.6283, 0.6143, 0.7038], ["O", 0.6776, 0.3196, 0.6112], ["O", 0.9754, 0.0053, 0.9631], ["Si", 0.8554, 0.48, 0.7163], ["O", 0.4238, 0.6317, 0.9128], ["Sn", 0.261, 0.913, 0.8817], ["O", 0.9213, 0.7073, 0.8642], ["Si", 0.8407, 0.0115, 0.9529], ["O", 0.8553, 0.1636, 0.9658], ["O", 0.463, 0.945, 0.7439], ["O", 0.1323, 0.6506, 0.6638], ["Si", 0.6081, 0.471, 0.6893], ["O", 0.0419, 0.5512, 0.8741], ["O", 0.734, 0.2078, 0.6609], ["Si", 0.2107, 0.4414, 0.6326], ["Sn", 0.0281, 0.6843, 0.6355], ["O", 0.6939, 0.4147, 0.7068], ["O", 0.4609, 0.6104, 0.8009], ["O", 0.9588, 0.9583, 0.6096], ["Si", 0.0206, 0.652, 0.8527], ["O", 0.6219, 0.5418, 0.7558], ["O", 0.8528, 0.0553, 0.9213], ["O", 0.8758, 0.0302, 0.6521], ["O", 0.319, 0.9956, 0.9203], ["Si", 0.7312, 0.1568, 0.8068], ["Sn", 0.1412, 0.9966, 0.6289], ["Si", 0.5725, 0.9981, 0.8575], ["O", 0.9705, 0.1494, 0.8745], ["Si", 0.4725, 0.0265, 0.9342], ["O", 0.0708, 0.1062, 0.7729], ["Sn", 0.6382, 0.9435, 0.7396], ["Sn", 0.9041, 0.983, 0.7967], ["O", 0.4352, 0.1389, 0.7752], ["Sn", 0.3261, 0.4656, 0.9375], ["O", 0.0286, 0.6723, 0.7747], ["O", 0.4451, 0.3542, 0.6887], ["O", 0.8249, 0.0354, 0.7568], ["O", 0.8718, 0.1917, 0.6078], ["O", 0.3347, 0.1962, 0.9571]]}, "structure_after_r2scan": {"lattice_angstrom": [[9.567, 5.524, 0.0], [-9.567, 5.524, 0.0], [0.0, 0.0, 48.897]], "sites_fractional": [["Ga", 0.9974, 0.4987, 0.5739], ["Ga", 0.1669, 0.8297, 0.5722], ["Ga", 0.9908, 0.9954, 0.5718], ["Ga", 0.1652, 0.3284, 0.5749], ["Ga", 0.3228, 0.6465, 0.5791], ["Ga", 0.3293, 0.1655, 0.5752], ["Ga", 0.5083, 0.5021, 0.5769], ["Ga", 0.6666, 0.8369, 0.5737], ["Ga", 0.4997, 0.9959, 0.5681], ["Ga", 0.6652, 0.3298, 0.5749], ["Ga", 0.8343, 0.6633, 0.5737], ["Ga", 0.836, 0.1659, 0.5725], ["N", 0.1681, 0.6627, 0.5619], ["N", 0.3334, 0.9997, 0.5609], ["N", 0.162, 0.1605, 0.5609], ["N", 0.3384, 0.4951, 0.5622], ["N", 0.4895, 0.8217, 0.5627], ["N", 0.4981, 0.3308, 0.5624], ["N", 0.6705, 0.6704, 0.5614], ["N", 0.8312, 0.9998, 0.5586], ["N", 0.6656, 0.1631, 0.56], ["N", 0.8311, 0.4972, 0.5603], ["N", 0.9993, 0.8307, 0.5605], ["N", 0.004, 0.3374, 0.5602], ["Ga", 0.1674, 0.6651, 0.5214], ["Ga", 0.3324, 0.0008, 0.5202], ["Ga", 0.1661, 0.1666, 0.521], ["Ga", 0.3346, 0.4995, 0.522], ["Ga", 0.4978, 0.8292, 0.5211], ["Ga", 0.4998, 0.3337, 0.5218], ["Ga", 0.667, 0.6667, 0.5213], ["Ga", 0.8333, 0.0003, 0.5197], ["Ga", 0.668, 0.168, 0.5201], ["Ga", 0.8333, 0.4997, 0.5207], ["Ga", 0.9991, 0.8326, 0.5205], ["Ga", 0.0016, 0.3347, 0.5208], ["N", 0.0, 0.5, 0.5076], ["N", 0.1667, 0.8333, 0.5076], ["N", 0.0, 0.0, 0.5076], ["N", 0.1667, 0.3333, 0.5076], ["N", 0.3333, 0.6667, 0.5076], ["N", 0.3333, 0.1667, 0.5076], ["N", 0.5, 0.5, 0.5076], ["N", 0.6667, 0.8333, 0.5076], ["N", 0.5, 0.0, 0.5076], ["N", 0.6667, 0.3333, 0.5076], ["N", 0.8333, 0.6667, 0.5076], ["N", 0.8333, 0.1667, 0.5076], ["Ga", 0.0, 0.5, 0.4676], ["Ga", 0.1667, 0.8333, 0.4676], ["Ga", 0.0, 0.0, 0.4676], ["Ga", 0.1667, 0.3333, 0.4676], ["Ga", 0.3333, 0.6667, 0.4676], ["Ga", 0.3333, 0.1667, 0.4676], ["Ga", 0.5, 0.5, 0.4676], ["Ga", 0.6667, 0.8333, 0.4676], ["Ga", 0.5, 0.0, 0.4676], ["Ga", 0.6667, 0.3333, 0.4676], ["Ga", 0.8333, 0.6667, 0.4676], ["Ga", 0.8333, 0.1667, 0.4676], ["N", 0.1667, 0.6667, 0.4545], ["N", 0.3333, 1.0, 0.4545], ["N", 0.1667, 0.1667, 0.4545], ["N", 0.3333, 0.5, 0.4545], ["N", 0.5, 0.8333, 0.4545], ["N", 0.5, 0.3333, 0.4545], ["N", 0.6667, 0.6667, 0.4545], ["N", 0.8333, 1.0, 0.4545], ["N", 0.6667, 0.1667, 0.4545], ["N", 0.8333, 0.5, 0.4545], ["N", 0.0, 0.8333, 0.4545], ["N", 1.0, 0.3333, 0.4545], ["Ga", 0.1667, 0.6667, 0.4145], ["Ga", 0.3333, 1.0, 0.4145], ["Ga", 0.1667, 0.1667, 0.4145], ["Ga", 0.3333, 0.5, 0.4145], ["Ga", 0.5, 0.8333, 0.4145], ["Ga", 0.5, 0.3333, 0.4145], ["Ga", 0.6667, 0.6667, 0.4145], ["Ga", 0.8333, 1.0, 0.4145], ["Ga", 0.6667, 0.1667, 0.4145], ["Ga", 0.8333, 0.5, 0.4145], ["Ga", 0.0, 0.8333, 0.4145], ["Ga", 1.0, 0.3333, 0.4145], ["N", 0.0, 0.5, 0.4014], ["N", 0.1667, 0.8333, 0.4014], ["N", 0.0, 0.0, 0.4014], ["N", 0.1667, 0.3333, 0.4014], ["N", 0.3333, 0.6667, 0.4014], ["N", 0.3333, 0.1667, 0.4014], ["N", 0.5, 0.5, 0.4014], ["N", 0.6667, 0.8333, 0.4014], ["N", 0.5, 0.0, 0.4014], ["N", 0.6667, 0.3333, 0.4014], ["N", 0.8333, 0.6667, 0.4014], ["N", 0.8333, 0.1667, 0.4014], ["Ga", 0.0, 0.5, 0.3613], ["Ga", 0.1667, 0.8333, 0.3613], ["Ga", 0.0, 0.0, 0.3613], ["Ga", 0.1667, 0.3333, 0.3613], ["Ga", 0.3333, 0.6667, 0.3613], ["Ga", 0.3333, 0.1667, 0.3613], ["Ga", 0.5, 0.5, 0.3613], ["Ga", 0.6667, 0.8333, 0.3613], ["Ga", 0.5, 0.0, 0.3613], ["Ga", 0.6667, 0.3333, 0.3613], ["Ga", 0.8333, 0.6667, 0.3613], ["Ga", 0.8333, 0.1667, 0.3613], ["N", 0.1667, 0.6667, 0.3483], ["N", 0.3333, 1.0, 0.3483], ["N", 0.1667, 0.1667, 0.3483], ["N", 0.3333, 0.5, 0.3483], ["N", 0.5, 0.8333, 0.3483], ["N", 0.5, 0.3333, 0.3483], ["N", 0.6667, 0.6667, 0.3483], ["N", 0.8333, 1.0, 0.3483], ["N", 0.6667, 0.1667, 0.3483], ["N", 0.8333, 0.5, 0.3483], ["N", 0.0, 0.8333, 0.3483], ["N", 1.0, 0.3333, 0.3483], ["H", 0.3333, 1.0, 0.3274], ["H", 0.1667, 0.1667, 0.3274], ["H", 0.3333, 0.5, 0.3274], ["H", 0.5, 0.8333, 0.3274], ["H", 0.6667, 0.6667, 0.3274], ["H", 0.6667, 0.1667, 0.3274], ["H", 0.8333, 0.5, 0.3274], ["H", 0.0, 0.8333, 0.3274], ["H", 1.0, 0.3333, 0.3274], ["Ga", 0.0014, 0.5052, 0.0043], ["Ga", 0.1673, 0.8363, 0.0001], ["Ga", 0.0017, 0.0021, 0.0003], ["Ga", 0.1686, 0.3368, 0.0012], ["Ga", 0.3349, 0.6725, 0.9971], ["Ga", 0.3373, 0.1713, 0.9943], ["Ga", 0.4994, 0.5015, 0.9979], ["Ga", 0.6696, 0.8382, 0.9994], ["Ga", 0.4985, 0.0036, 0.0014], ["Ga", 0.6707, 0.3381, 0.9982], ["Ga", 0.8354, 0.6693, 0.9994], ["Ga", 0.8332, 0.1662, 0.0038], ["N", 0.1727, 0.6712, 0.0136], ["N", 0.3305, 0.0052, 0.0125], ["N", 0.1717, 0.1706, 0.0116], ["N", 0.3347, 0.5066, 0.0122], ["N", 0.5001, 0.8351, 0.012], ["N", 0.5018, 0.3348, 0.011], ["N", 0.6675, 0.669, 0.0115], ["N", 0.835, 0.0012, 0.0149], ["N", 0.6676, 0.1706, 0.0132], ["N", 0.8323, 0.502, 0.0142], ["N", 0.0009, 0.8362, 0.0134], ["N", 0.001, 0.3361, 0.014], ["Ga", 0.1693, 0.6685, 0.0532], ["Ga", 0.3319, 0.0016, 0.0524], ["Ga", 0.1684, 0.1667, 0.0521], ["Ga", 0.3343, 0.502, 0.0524], ["Ga", 0.4997, 0.8329, 0.0524], ["Ga", 0.4995, 0.3328, 0.0515], ["Ga", 0.6668, 0.6667, 0.0521], ["Ga", 0.8336, 0.9991, 0.0538], ["Ga", 0.6663, 0.1679, 0.0532], ["Ga", 0.8317, 0.5, 0.0534], ["Ga", 0.9999, 0.8335, 0.0529], ["Ga", 0.0007, 0.3336, 0.0539], ["N", 0.0, 0.5, 0.0662], ["N", 0.1667, 0.8333, 0.0662], ["N", 0.0, 0.0, 0.0662], ["N", 0.1667, 0.3333, 0.0662], ["N", 0.3333, 0.6667, 0.0662], ["N", 0.3333, 0.1667, 0.0662], ["N", 0.5, 0.5, 0.0662], ["N", 0.6667, 0.8333, 0.0662], ["N", 0.5, 0.0, 0.0662], ["N", 0.6667, 0.3333, 0.0662], ["N", 0.8333, 0.6667, 0.0662], ["N", 0.8333, 0.1667, 0.0662], ["Ga", 0.0, 0.5, 0.1062], ["Ga", 0.1667, 0.8333, 0.1062], ["Ga", 0.0, 0.0, 0.1062], ["Ga", 0.1667, 0.3333, 0.1062], ["Ga", 0.3333, 0.6667, 0.1062], ["Ga", 0.3333, 0.1667, 0.1062], ["Ga", 0.5, 0.5, 0.1062], ["Ga", 0.6667, 0.8333, 0.1062], ["Ga", 0.5, 0.0, 0.1062], ["Ga", 0.6667, 0.3333, 0.1062], ["Ga", 0.8333, 0.6667, 0.1062], ["Ga", 0.8333, 0.1667, 0.1062], ["N", 0.1667, 0.6667, 0.1193], ["N", 0.3333, 1.0, 0.1193], ["N", 0.1667, 0.1667, 0.1193], ["N", 0.3333, 0.5, 0.1193], ["N", 0.5, 0.8333, 0.1193], ["N", 0.5, 0.3333, 0.1193], ["N", 0.6667, 0.6667, 0.1193], ["N", 0.8333, 1.0, 0.1193], ["N", 0.6667, 0.1667, 0.1193], ["N", 0.8333, 0.5, 0.1193], ["N", 0.0, 0.8333, 0.1193], ["N", 1.0, 0.3333, 0.1193], ["Ga", 0.1667, 0.6667, 0.1593], ["Ga", 0.3333, 1.0, 0.1593], ["Ga", 0.1667, 0.1667, 0.1593], ["Ga", 0.3333, 0.5, 0.1593], ["Ga", 0.5, 0.8333, 0.1593], ["Ga", 0.5, 0.3333, 0.1593], ["Ga", 0.6667, 0.6667, 0.1593], ["Ga", 0.8333, 1.0, 0.1593], ["Ga", 0.6667, 0.1667, 0.1593], ["Ga", 0.8333, 0.5, 0.1593], ["Ga", 0.0, 0.8333, 0.1593], ["Ga", 1.0, 0.3333, 0.1593], ["N", 0.0, 0.5, 0.1724], ["N", 0.1667, 0.8333, 0.1724], ["N", 0.0, 0.0, 0.1724], ["N", 0.1667, 0.3333, 0.1724], ["N", 0.3333, 0.6667, 0.1724], ["N", 0.3333, 0.1667, 0.1724], ["N", 0.5, 0.5, 0.1724], ["N", 0.6667, 0.8333, 0.1724], ["N", 0.5, 0.0, 0.1724], ["N", 0.6667, 0.3333, 0.1724], ["N", 0.8333, 0.6667, 0.1724], ["N", 0.8333, 0.1667, 0.1724], ["Ga", 0.0, 0.5, 0.2125], ["Ga", 0.1667, 0.8333, 0.2125], ["Ga", 0.0, 0.0, 0.2125], ["Ga", 0.1667, 0.3333, 0.2125], ["Ga", 0.3333, 0.6667, 0.2125], ["Ga", 0.3333, 0.1667, 0.2125], ["Ga", 0.5, 0.5, 0.2125], ["Ga", 0.6667, 0.8333, 0.2125], ["Ga", 0.5, 0.0, 0.2125], ["Ga", 0.6667, 0.3333, 0.2125], ["Ga", 0.8333, 0.6667, 0.2125], ["Ga", 0.8333, 0.1667, 0.2125], ["N", 0.1667, 0.6667, 0.2255], ["N", 0.3333, 1.0, 0.2255], ["N", 0.1667, 0.1667, 0.2255], ["N", 0.3333, 0.5, 0.2255], ["N", 0.5, 0.8333, 0.2255], ["N", 0.5, 0.3333, 0.2255], ["N", 0.6667, 0.6667, 0.2255], ["N", 0.8333, 1.0, 0.2255], ["N", 0.6667, 0.1667, 0.2255], ["N", 0.8333, 0.5, 0.2255], ["N", 0.0, 0.8333, 0.2255], ["N", 1.0, 0.3333, 0.2255], ["H", 0.3333, 1.0, 0.2464], ["H", 0.1667, 0.1667, 0.2464], ["H", 0.3333, 0.5, 0.2464], ["H", 0.5, 0.8333, 0.2464], ["H", 0.6667, 0.6667, 0.2464], ["H", 0.6667, 0.1667, 0.2464], ["H", 0.8333, 0.5, 0.2464], ["H", 0.0, 0.8333, 0.2464], ["H", 1.0, 0.3333, 0.2464], ["Sn", 0.3299, 0.197, 0.7617], ["O", 0.2434, 0.3351, 0.8378], ["O", 0.0339, 0.9277, 0.7227], ["Si", 0.0032, 0.6604, 0.953], ["O", 0.0474, 0.8564, 0.6565], ["O", 0.3066, 0.1395, 0.6127], ["O", 0.23, 0.5239, 0.697], ["O", 0.0302, 0.2043, 0.7003], ["O", 0.5036, 0.9043, 0.9224], ["Sn", 0.6896, 0.6635, 0.7887], ["O", 0.5725, 0.1793, 0.9214], ["O", 0.3914, 0.3595, 0.785], ["Sn", 0.7737, 0.7341, 0.8547], ["Sn", 0.2818, 0.4331, 0.8023], ["Sn", 0.4096, 0.7589, 0.8124], ["Sn", 0.0483, 0.1044, 0.7321], ["O", 0.0534, 0.0048, 0.8275], ["O", 0.0749, 0.4036, 0.652], ["O", 0.1148, 0.3826, 0.7779], ["Si", 0.107, 0.5908, 0.9037], ["Si", 0.6013, 0.6351, 0.7331], ["O", 0.7016, 0.4411, 0.9083], ["Sn", 0.3358, 0.4196, 0.6978], ["O", 0.5139, 0.833, 0.8462], ["O", 0.395, 0.9105, 0.7962], ["O", 0.1925, 0.7941, 0.8484], ["O", 0.9817, 0.5099, 0.6127], ["O", 0.1328, 0.4736, 0.9178], ["O", 0.1566, 0.8331, 0.61], ["O", 0.7044, 0.3523, 0.9614], ["O", 0.2618, 0.2468, 0.7257], ["O", 0.826, 0.8791, 0.8813], ["O", 0.3212, 0.4269, 0.6562], ["Si", 0.3917, 0.741, 0.9262], ["O", 0.0033, 0.5147, 0.9657], ["O", 0.9894, 0.6581, 0.7224], ["O", 0.7145, 0.3867, 0.8545], ["O", 0.4776, 0.0227, 0.9657], ["O", 0.2823, 0.5844, 0.6152], ["Si", 0.8069, 0.921, 0.63], ["O", 0.6762, 0.0799, 0.7785], ["O", 0.8445, 0.3213, 0.9197], ["O", 0.4369, 0.5532, 0.7277], ["O", 0.6964, 0.8863, 0.963], ["O", 0.1436, 0.7949, 0.9635], ["O", 0.7223, 0.5333, 0.8122], ["O", 0.8451, 0.6514, 0.6128], ["Si", 0.7845, 0.441, 0.8247], ["O", 0.8036, 0.3272, 0.8057], ["Sn", 0.1332, 0.1541, 0.8548], ["Si", 0.8424, 0.029, 0.8879], ["O", 0.7241, 0.5345, 0.6587], ["Si", 0.6248, 0.4179, 0.8786], ["O", 0.8651, 0.659, 0.9629], ["O", 0.8905, 0.1337, 0.8109], ["O", 0.7559, 0.81, 0.8186], ["O", 0.895, 0.4257, 0.7519], ["O", 0.2555, 0.3084, 0.9121], ["Sn", 0.036, 0.5052, 0.7826], ["O", 0.171, 0.3121, 0.6115], ["O", 0.6241, 0.5589, 0.8689], ["O", 0.5683, 0.5348, 0.6128], ["Sn", 0.8505, 0.1477, 0.6832], ["Sn", 0.8352, 0.3179, 0.6286], ["O", 0.1585, 0.3621, 0.9632], ["O", 0.9612, 0.5524, 0.8245], ["Si", 0.0981, 0.5017, 0.6801], ["O", 0.2292, 0.5845, 0.8134], ["O", 0.2634, 0.7359, 0.9044], ["O", 0.6499, 0.1, 0.8306], ["Si", 0.7029, 0.6121, 0.6321], ["Sn", 0.9883, 0.3455, 0.9451], ["Si", 0.7087, 0.3305, 0.9293], ["Sn", 0.3433, 0.1943, 0.916], ["O", 0.9608, 0.4242, 0.6996], ["O", 0.4845, 0.5052, 0.9612], ["O", 0.4678, 0.2911, 0.8835], ["O", 0.6891, 0.9031, 0.6083], ["O", 0.4662, 0.0243, 0.8686], ["O", 0.7419, 0.7653, 0.6428], ["O", 0.2551, 0.967, 0.7572], ["Sn", 0.0516, 0.8072, 0.7504], ["O", 0.0092, 0.6358, 0.9204], ["O", 0.7045, 0.0232, 0.7072], ["O", 0.6447, 0.7795, 0.7506], ["O", 0.2074, 0.0622, 0.8813], ["O", 0.3377, 0.6785, 0.9572], ["O", 0.9056, 0.8116, 0.7777], ["Si", 0.4111, 0.9871, 0.7666], ["O", 0.7049, 0.0321, 0.8782], ["O", 0.6828, 0.6462, 0.7044], ["O", 0.676, 0.3187, 0.6114], ["O", 0.9769, 0.003, 0.9634], ["Si", 0.8966, 0.4908, 0.7222], ["O", 0.4296, 0.6326, 0.9127], ["Sn", 0.2755, 0.9213, 0.8799], ["O", 0.9337, 0.7089, 0.8611], ["Si", 0.8439, 0.0104, 0.9525], ["O", 0.8604, 0.1635, 0.9654], ["O", 0.4706, 0.9232, 0.7441], ["O", 0.1062, 0.6412, 0.667], ["Si", 0.6604, 0.5, 0.6908], ["O", 0.0514, 0.5551, 0.873], ["O", 0.7653, 0.2407, 0.6641], ["Si", 0.2216, 0.4379, 0.6335], ["Sn", 0.0225, 0.683, 0.6365], ["O", 0.7445, 0.4427, 0.7084], ["O", 0.4822, 0.6305, 0.7997], ["O", 0.9583, 0.9654, 0.6107], ["Si", 0.0368, 0.6566, 0.8509], ["O", 0.6513, 0.5573, 0.7551], ["O", 0.8577, 0.0502, 0.9207], ["O", 0.8626, 0.0313, 0.654], ["O", 0.3244, 0.9957, 0.9192], ["Si", 0.7591, 0.1575, 0.8057], ["Sn", 0.1406, 0.9955, 0.6289], ["Si", 0.5844, 0.9962, 0.8561], ["O", 0.9825, 0.1561, 0.8747], ["Si", 0.4756, 0.0255, 0.9339], ["O", 0.1247, 0.1177, 0.7716], ["Sn", 0.6708, 0.9733, 0.7456], ["Sn", 0.946, 0.0011, 0.7948], ["O", 0.4845, 0.1596, 0.7683], ["Sn", 0.3302, 0.4678, 0.9374], ["O", 0.1062, 0.7017, 0.7764], ["O", 0.4966, 0.3883, 0.6899], ["O", 0.8762, 0.0406, 0.7558], ["O", 0.8662, 0.1869, 0.6084], ["O", 0.3399, 0.1942, 0.9568]]}, "definitions": "The barrier for holes is the channel's valence edge less the insulator's, and that for electrons is the insulator's conduction edge less the channel's. By our own rule, the glass's valence edge passes over one filled level for every 20 anions, which in oxides usually puts it 0.2 to 0.7 eV under the highest, and with nitrogen can put it further. Its conduction edge passes over up to as many empty levels that are spread over fewer than ten atoms.", "notes_on_the_results": {"known_limit": "Against 12 measured cases on GaN and SiC, ten of this method's conduction edges were within about 0.8 eV, as often high as low. MgO's was about 3 eV too low, and that of an oxide of Al and Ti 1.5 eV too high. So a change in the barrier for electrons between insulators was no better than predicting none. "}, "run_times": ["r²SCAN and HSE06 on the channel's crystal (4 atoms): 11 s on 16 vCPUs (Intel Xeon).", "melt, quench and vibrations of the glass with PET-MAD, 6 runs (114 atoms): 2,376 to 2,597 s each on 4 vCPUs (AMD EPYC).", "r²SCAN relaxation of the glass in the DFT code, 6 runs (114 atoms): 171 to 1,532 s each on 16 vCPUs (AMD EPYC, Intel Xeon).", "levels of the glass in the DFT code, once with HSE06 and twice with dielectric-dependent PBE0, 6 runs (114 atoms): 334 to 746 s each on 16 vCPUs (AMD EPYC, Intel Xeon).", "melt and quench of the insulator on the channel with PET-MAD, 10 runs (297 atoms): 1,121 to 2,163 s each on 16 vCPUs (AMD EPYC, Intel Xeon).", "r²SCAN relaxation of the stack in the DFT code, 10 runs (387 atoms): 401 to 1,126 s each on 16 vCPUs (AMD EPYC, Intel Xeon)."]}